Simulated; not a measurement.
{"series": "SiH3N(CH3)2* → N(CH3)2* + SiH3*, on the clean faces of conductors", "what_changes": "the face", "about": "These values are gathered from the members' own records, and the series may have further members that aren't given here. A pair of members is compared in the methods that have both. The methods disagree on it if two put it in opposite orders, each by more than any stated margin, and it's otherwise too close to tell if one is within that margin. Signs are counted likewise. A percentage is null where the mean size is within the margin. Agreement between methods doesn't show that they're right.", "quantities": [{"quantity": "the reaction's energy, in eV", "methods_and_checks": ["Plane-wave PAW DFT. rev-vdW-DF2 made the structures and vibrations, from starts that learned potentials proposed, and r²SCAN+rVV10, optB88-vdW and RPBE are single points on those structures. optB88-vdW is close kin to rev-vdW-DF2, so their agreement shows little, and RPBE has no dispersion, so it binds large fragments too weakly. A star marks what is adsorbed. Each fragment is alone in its cell on a clean face, where a film that grows is crowded and rough. Energies are electronic, with no zero-point energy unless they say so. Against 9 binding energies of H, O and small molecules on Ru, Rh and Ir, derived from measurements, the mean absolute error was 0.33 eV (29% of the mean size) in rev-vdW-DF2, 0.49 (43%) in r²SCAN+rVV10, 0.33 (29%) in optB88-vdW and 0.29 (25%) in RPBE. In rev-vdW-DF2, all of them were too strong. RPBE's error is mostly that of NH₃ and two alkanes, which it binds too weakly or not at all. In rev-vdW-DF2, 7 differences between them of over 0.2 eV (0.61 on average) were 25% off, and 100% had the right sign. So rev-vdW-DF2 missed our pass mark (0.2 eV and 25%, with differences under 50% off and 85% right in sign). Trends between faces are barely tested. No measured case had a halogen, a precursor or a large ligand, or was on Mo or a compound."], "members": [{"member": "C49-TiSi₂(021)", "note": "SiH3N(CH3)2* moves an atom of the slab by 1.05 Å, so it doesn't simply lie on the face as that was cut.", "rev-vdW-DF2": -0.63, "r²SCAN+rVV10": -0.71, "optB88-vdW": -0.69, "RPBE": -0.65}, {"member": "C54-TiSi₂(111)", "rev-vdW-DF2": -0.03, "r²SCAN+rVV10": -0.03, "optB88-vdW": -0.05, "RPBE": 0.02}, {"member": "C54-TiSi₂(131)", "rev-vdW-DF2": -0.54, "r²SCAN+rVV10": -0.56, "optB88-vdW": -0.54, "RPBE": -0.73}, {"member": "CoSi(100)", "rev-vdW-DF2": -0.02, "r²SCAN+rVV10": -0.06, "optB88-vdW": 0.06, "RPBE": -0.05}, {"member": "CoSi₂(110)", "note": "SiH3N(CH3)2* is taken as it lands from the gas, with no full bond from its Si to the slab. A form with one may be much lower, and may be the one in which it lands on another face. ", "rev-vdW-DF2": -1.05, "r²SCAN+rVV10": -1.26, "optB88-vdW": -0.94, "RPBE": -0.89}, {"member": "CoSi₂(111)", "note": "SiH3N(CH3)2* is taken as it lands from the gas, with no full bond from its Si to the slab. A form with one may be much lower, and may be the one in which it lands on another face.", "rev-vdW-DF2": -0.55, "r²SCAN+rVV10": -0.73, "optB88-vdW": -0.43, "RPBE": -0.52}, {"member": "CsCl-type RuSi(110)", "rev-vdW-DF2": 0.64, "r²SCAN+rVV10": 0.72, "optB88-vdW": 0.55, "RPBE": 0.62}, {"member": "HfSi(210)", "rev-vdW-DF2": 0.16, "r²SCAN+rVV10": 0.2, "optB88-vdW": 0.16, "RPBE": -0.01}, {"member": "IrSi(011)", "note": "SiH3N(CH3)2* is taken as it lands from the gas, with no full bond from its Si to the slab. A form with one may be much lower, and may be the one in which it lands on another face. SiH3N(CH3)2* has a pose 0.61 eV lower in rev-vdW-DF2 that counts as broken, though its Si–H distance is only 2.02 Å, so its energy depends on where a bond is taken to end.", "rev-vdW-DF2": -0.81, "r²SCAN+rVV10": -0.95, "optB88-vdW": -0.69, "RPBE": -0.98}, {"member": "MnP-type RhSi(011)", "rev-vdW-DF2": -0.21, "r²SCAN+rVV10": -0.21, "RPBE": -0.37}, {"member": "Mo(110)", "rev-vdW-DF2": -0.19, "r²SCAN+rVV10": -0.21, "optB88-vdW": -0.17, "RPBE": -0.17}, {"member": "Mo(111)", "rev-vdW-DF2": -1.42, "r²SCAN+rVV10": -1.69, "optB88-vdW": -1.24, "RPBE": -1.24}, {"member": "Mo(321)", "rev-vdW-DF2": -1.05, "r²SCAN+rVV10": -1.16, "optB88-vdW": -1.08, "RPBE": -1.23}, {"member": "Mo₃Si(110)", "rev-vdW-DF2": 0.44, "r²SCAN+rVV10": 0.49, "optB88-vdW": 0.46, "RPBE": 0.46}, {"member": "Mo₅Si₃(110)", "rev-vdW-DF2": -0.88, "r²SCAN+rVV10": -0.83, "optB88-vdW": -0.94, "RPBE": -0.58}, {"member": "NbSi₂(10-12)", "rev-vdW-DF2": -0.28, "r²SCAN+rVV10": -0.3, "optB88-vdW": -0.41, "RPBE": -0.23}, {"member": "NiSi(010)", "note": "SiH3* has a pose 0.10 eV lower in rev-vdW-DF2 that counts as broken, though its Si–H distance is only 2.08 Å, so its energy depends on where a bond is taken to end.", "rev-vdW-DF2": -0.11, "r²SCAN+rVV10": -0.1, "optB88-vdW": -0.2, "RPBE": -0.17}, {"member": "NiSi(111)", "note": "SiH3N(CH3)2* is taken as it lands from the gas, with no full bond from its Si to the slab. A form with one may be much lower, and may be the one in which it lands on another face.", "rev-vdW-DF2": -0.63, "r²SCAN+rVV10": -0.68, "optB88-vdW": -0.67, "RPBE": -0.93}, {"member": "NiSi₂(111)", "note": "SiH3N(CH3)2* is taken as it lands from the gas, with no full bond from its Si to the slab. A form with one may be much lower, and may be the one in which it lands on another face.", "rev-vdW-DF2": -0.47, "r²SCAN+rVV10": -0.55, "optB88-vdW": -0.5, "RPBE": -0.7}, {"member": "PtSi(011)", "note": "SiH3N(CH3)2* is taken as it lands from the gas, with no full bond from its Si to the slab. A form with one may be much lower, and may be the one in which it lands on another face.", "rev-vdW-DF2": -0.66, "r²SCAN+rVV10": -0.78, "optB88-vdW": -0.66, "RPBE": -1.0}, {"member": "ScSi(010)", "rev-vdW-DF2": -0.15, "r²SCAN+rVV10": -0.09, "optB88-vdW": -0.27, "RPBE": -0.51}, {"member": "TaSi₂(10-12)", "rev-vdW-DF2": -0.25, "r²SCAN+rVV10": -0.28, "optB88-vdW": -0.37, "RPBE": -0.17}, {"member": "TiSi(210)", "rev-vdW-DF2": 0.11, "r²SCAN+rVV10": 0.13, "optB88-vdW": 0.16, "RPBE": 0.12}, {"member": "Ti₅Si₃(0001)", "note": "SiH3N(CH3)2* has no spin in r²SCAN+rVV10, which would make the slab a stronger magnet. Its energy includes rev-vdW-DF2's change with spin less the clean slab's, of -0.01 eV. SiH3N(CH3)2* had the program's warning on its electronic state: unconfirmed state. N(CH3)2* has no spin in r²SCAN+rVV10, which would make the slab a stronger magnet. Its energy includes rev-vdW-DF2's change with spin less the clean slab's, of -0.04 eV. N(CH3)2* had the program's warning on its electronic state: unconfirmed state. SiH3* has no spin in r²SCAN+rVV10, which would make the slab a stronger magnet. Its energy includes rev-vdW-DF2's change with spin less the clean slab's, of -0.02 eV. SiH3* had the program's warning on its electronic state: unconfirmed state.", "rev-vdW-DF2": -0.5, "r²SCAN+rVV10": -0.51, "optB88-vdW": -0.42, "RPBE": -0.2}, {"member": "W(110)", "rev-vdW-DF2": -0.17, "r²SCAN+rVV10": -0.21, "optB88-vdW": -0.14, "RPBE": -0.14}, {"member": "ZrSi₂(021)", "rev-vdW-DF2": -0.92, "r²SCAN+rVV10": -0.93, "optB88-vdW": -0.99, "RPBE": -1.0}, {"member": "hexagonal MoSi₂(10-11)", "note": "SiH3N(CH3)2* is taken as it lands from the gas, with no full bond from its Si to the slab. A form with one may be much lower, and may be the one in which it lands on another face.", "rev-vdW-DF2": -0.91, "r²SCAN+rVV10": -1.11, "optB88-vdW": -0.74, "RPBE": -0.73}, {"member": "tetragonal MoSi₂(110)", "r²SCAN+rVV10": 0.37, "optB88-vdW": 0.2, "RPBE": 0.09}, {"member": "tetragonal MoSi₂(112)", "note": "SiH3N(CH3)2* is taken as it lands from the gas, with no full bond from its Si to the slab. A form with one may be much lower, and may be the one in which it lands on another face.", "rev-vdW-DF2": -0.49, "r²SCAN+rVV10": -0.54, "optB88-vdW": -0.54, "RPBE": -0.9}, {"member": "tetragonal WSi₂(112)", "note": "SiH3N(CH3)2* is taken as it lands from the gas, with no full bond from its Si to the slab. A form with one may be much lower, and may be the one in which it lands on another face.", "r²SCAN+rVV10": -0.62, "optB88-vdW": -0.61, "RPBE": -0.98}, {"member": "δ-Ni₂Si(100)", "rev-vdW-DF2": -0.28, "r²SCAN+rVV10": -0.41, "optB88-vdW": -0.17, "RPBE": -0.08}]}, {"quantity": "the barrier, as the rise from the reactants to the highest of them, the top and the products, in eV"}]}